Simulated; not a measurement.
{"formula": "Sr(PF6)Cl", "space_group": "R3m", "property": "band gap", "method": {"name": "HSE06, without phonons or spin–orbit coupling, but for the values that name the coupling", "program": "dft"}, "notes": ["Coordinates of k are in the reciprocal axes of the conventional cell."], "caution": "The crystal's structure or ground state is in some doubt; see the notes after the results.", "structure": {"cell": {"a": 5.149, "c": 18.612}, "sites": [["Sr", "3a", 0, 0, 0], ["P", "3a", 0, 0, 0.1781], ["Cl", "3a", 0, 0, 0.6758], ["F", "9b", 0.1467, 0.8533, 0.1276], ["F", "9b", 0.1857, 0.8143, 0.8953]], "relaxed_in": "r²SCAN", "starting_structure": "a calculated one from the Alexandria database"}, "values": {"band_gap_eV": 6.99, "gap_type": "indirect", "valence_top_at": "zone-boundary point k = (0, 0.5, 1)", "conduction_bottom_at": "Γ", "least_direct_gap_eV": 7.02, "least_direct_gap_at": "Γ", "band_gap_with_spin_orbit_eV": 6.98}, "ground_state": {"method": "r²SCAN", "program": "dft", "energy_above_hull_meV_per_atom": 35, "band_gap_eV": 6.13, "magnetic_order": "none"}, "notes_on_the_results": {"notes": ["The gap with spin–orbit coupling is HSE06's, less the 0.01 eV that the coupling takes from the gap in r²SCAN on this structure.", "The remaining notes are on the crystal's structure and ground state.", "The crystal's relaxation began in space group Cm with 9 atoms in the primitive cell, and ended within 0.03 Å of the higher symmetry of space group R3m.", "The crystal lies 35 meV per atom above another structure of this formula, one from our own calculations in space group Pnma."], "on_the_method": {"known_error": "In our tests on 19 halides to which it gave over 6 eV, HSE06 was 2 eV narrower than the measured gap on average."}}, "run_times": {"this_property": ["HSE06 single point with band energies (9 atoms, 45 k-points, bands at 5 k-points): 9 s on 16 vCPUs (AMD EPYC).", "r²SCAN+SOC single point with band energies (9 atoms, 75 k-points, with a search for the band edges over many further k-points): 16 s on 16 vCPUs (Intel Xeon).", "Together these used 6.7 vCPU-minutes.", "Of these, the runs added for a study of the band edges with spin–orbit coupling (methods run: r²SCAN+SOC) used 4.3 vCPU-minutes.", "A calculation may also rest on runs that weren't added for it."]}}